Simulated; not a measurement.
{"formula": "CdIn4P4Se", "space_group": "R3m", "property": "band gap under pressure", "method": {"name": "r²SCAN+rVV10, from cells of slightly less and more volume with the shape and atoms relaxed, at 0 K", "program": "dft", "known_error": "In our tests of r²SCAN on nine mostly stiff crystals without moments, the gap's dE/d ln V was on average 1.0 eV from the measured one and its dE/dP 7 meV per GPa, though a soft crystal's error per GPa can be many times that."}, "caution": "The crystal's structure or ground state is in some doubt; see the notes after the results.", "values": {"gap_slope_with_pressure_meV_per_GPa": 74.9, "gap_slope_with_log_volume_eV": -5.03, "least_direct_gap_slope_with_log_volume_eV": -5.03, "hydrostatic_bulk_modulus_GPa": 67.1}, "structure": {"cell": {"a": 4.178, "c": 51.618}, "sites": [["Cd", "3a", 0, 0, 0], ["In", "3a", 0, 0, 0.1957], ["In", "3a", 0, 0, 0.3977], ["In", "3a", 0, 0, 0.5945], ["In", "3a", 0, 0, 0.7967], ["P", "3a", 0, 0, 0.0484], ["P", "3a", 0, 0, 0.2455], ["P", "3a", 0, 0, 0.4475], ["P", "3a", 0, 0, 0.8464], ["Se", "3a", 0, 0, 0.645]], "relaxed_in": "r²SCAN+rVV10", "starting_structure": "a calculated one, made by putting other elements into a structure from the Materials Project or the Crystallography Open Database and relaxing it with the learned potential PET-OMat"}, "ground_state": {"method": "r²SCAN+rVV10", "program": "dft", "energy_above_hull_meV_per_atom": 11, "band_gap_eV": 0.89, "magnetic_order": "none"}, "notes_on_the_results": {"notes": ["With 2% less and more volume (steps of 0.02 in ln V), and the shape and atoms relaxed, the pressure changes by +1.40 and −1.28 GPa, which is a bulk modulus of 67.1 GPa. Each 1% of volume changes a by 0.34% and c by 0.32%.", "The r²SCAN+rVV10 gap changes by +100 meV when squeezed and by −101 meV when stretched, so dE/d ln V is −5.03 eV and dE/dP is 74.9 meV per GPa.", "The gap stays direct, so the least direct gap has nearly the same slope.", "The remaining notes are on the crystal's structure and ground state.", "At its size, the gap in r²SCAN+rVV10 is typically 20 to 40% too narrow, by our tests, and can be under half the real one."]}, "run_times": {"this_property": ["r²SCAN+rVV10 relaxation in a fixed cell, 5 runs (10 atoms, 196 k-points): from 9 s (3 steps) to 16 s (4 steps) on 16 vCPUs (AMD EPYC), summing to 58 s.", "r²SCAN+rVV10 single point with band energies, 3 runs (10 atoms, 121 k-points, bands at 19 k-points): 10 s each on 4 vCPUs (AMD EPYC), summing to 30 s.", "Together these used 17 vCPU-minutes."]}}